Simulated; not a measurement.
{"formula": "Er3Ni13B2", "space_group": "P6/mmm", "property": "altermagnetism and spin splitting", "method": {"name": "r²SCAN", "program": "our DFT code", "known_error": "Its classing of a given order agreed with a second analysis for all 137 antiferromagnets in our tests, so it is as sure as the calculated order and structure."}, "notes": ["The class leaves out the moments of the 4f electrons that are held in the core, and so holds only while those have no order of their own.", "The remaining notes are on the crystal's structure and ground state.", "Er is calculated as trivalent, with its 4f electrons held in the core, so their moment and levels are left out. Its PAW file is pslibrary's, regenerated with an added f projector that was set by agreement with VASP."], "caution": "The crystal's structure or ground state is in some doubt; see the notes after the results.", "structure": {"cell": {"a": 4.872, "c": 10.782}, "sites": [["Er", "1a", 0, 0, 0], ["Er", "2e", 0, 0, 0.3272], ["Ni", "3g", 0.5, 0, 0.5], ["Ni", "4h", "1/3", "2/3", 0.3198], ["Ni", "6i", 0.5, 0, 0.1342], ["B", "2c", "1/3", "2/3", 0]], "relaxed_in": "r²SCAN", "starting_structure": "a calculated one from the Materials Project"}, "values": {"is_altermagnet_without_4f_moments": false, "largest_spin_moment_within_a_sphere_without_4f_moments_μB": 0.5}, "ground_state": {"method": "r²SCAN", "program": "our DFT code", "energy_above_hull_meV_per_atom": 3, "magnetic_order_without_4f_moments": "antiferromagnetic", "kind_of_order_is_decided_in_this_method": false}, "notes_on_the_results": {"notes": ["In the calculated order, spins are parallel out to 6.84 Å, and opposed in all of the Ni2–Ni2 pairs at 6.90 Å and in none of the Ni1–Ni2 pairs at 7.30 Å. An element's sites are numbered as they come in the structure. The real crystal's pattern can be another.", "It isn't an altermagnet, since a translation takes one spin's atoms to the other's, which makes the two spins' bands the same at every k-point. None of the orders that were searched is one.", "The remaining notes are on the crystal's structure and ground state.", "The magnetic order is undecided, since the lowest states are too close to rank with confidence. DFT often gives a metal weak moments, outside its 4f shells, that the real one lacks, so this one's may not be real. In the real crystal, ordered 4f spins can induce such weak moments, and set their order."]}}